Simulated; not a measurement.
{"material": "amorphous AlN", "defect": "interstitial N", "method": "These results are calculated by density functional theory, in the hybrid HSE06 unless a key names another functional. The film is modelled by 6 periodic cells, with no surface, which were chosen from 12 for a low energy and a wide gap. First the learned potential PET-MAD-S 1.6 quenched them from the melt at about 100 K/ps, with springs to keep hot anions from pairing. r²SCAN then aged each by keeping whichever of over 100 local disturbances lowered it, and r²SCAN+rVV10 relaxed it to zero stress. Plain r²SCAN then relaxed its atoms once more. Each site is a random hollow of a cell. The film only relaxes about the defect, and isn't melted or annealed with it. The search can move the defect by a bond or more, and to another place at each charge. Our plane-wave PAW DFT code relaxed each charge at fixed volume and spin, first in r²SCAN (500 eV) from distorted starts and from the neighbouring charges' structures, and then in HSE06 (450 eV) from the best of those, at the k-point (¼, ¼, ¼), with Γ too for the band edges. Spin–orbit coupling and zero-point motion are left out. Charged cells have Kumagai and Oba's correction, and vertical levels that of Gake et al., both in our own code, with the film's dielectric constants from perturbation theory in r²SCAN, at Γ in one to three of its cells.", "known_error": "In our tests, mostly on vacancies, H and main-group guests in oxides and nitrides, a site's thermodynamic level in HSE06 moved by 0.05 eV in VASP at the same structures (root mean square), by 0.2 in a cell four times as large, and by 0.2 with 60% more starts, which moved a mean of six sites by 0.1. Most hardly moved, and a few by 1 eV or more. Those starts moved HSE06's vertical levels by 0.4 eV, and formation energies in both HSE06 and r²SCAN by 0.2, apart from two sites in Si₃N₄. Where we compared them, HSE06's gaps of such cells lay from about 1.5 eV under measured ones (SiO₂ and AlN) to about 1 over (Nb₂O₅), so whether a level near an edge is in a real film's gap isn't settled.", "check_against_measurements": "We found no measured level of an identified defect in an amorphous nitride. In HSE06, eleven vertical levels in amorphous oxides were 0.9 eV from measured absorption, photoemission and detrapping energies (root mean square), which misses our bar of 0.6, though an absorption also has the attraction that these leave out. The error in a change was 1.2 eV, against 2.1 for predicting none. HSE06's thermodynamic levels in two silicate glasses failed against redox potentials in melts: under 80% of pairs were in order, and changes were worse than predicting none. A melt compensates each charge and these cells don't, and the errors follow the defect's charge, by about 1 eV for each unit.", "definitions": "A level is the Fermi level at which two relaxed charges are equal in energy, whatever barrier lies between them. A vertical level keeps the atoms of its first charge, and has no attraction between electron and hole. Each method's edges are its own highest filled and lowest empty levels of the same cell with nothing added. They can be tail states, and they and the film's own traps can lie on the miscoordinated atoms that a fast quench leaves. U is the level at which a charge gains an electron less that at which it loses one. It is given only at sites where every carrier is on or beside the defect, so its mean needn't be the difference of the mean levels. A carrier counts as spread if under about half of it lies in a sphere of 15 atoms' volume. So small a cell can't hold a shallow, hydrogen-like state. A state with no unpaired electron is spin-restricted. Each method has its own state of each charge, which is the lowest that it found, except that one with a spread carrier has to be 0.7 eV lower to count, and one with a carrier trapped elsewhere 0.5 eV. Charges that weren't tried can be lower, as the film itself can trap further carriers. A bond is any contact within 0.45 Å of the covalent radii's sum that no third atom bridges at over 80°. Formation energies have the Fermi level at the method's own valence edge, and exchange atoms with N₂ molecules. They leave out what the glass itself gained, where undoing the defect shows a gain. An atom's spin or share is that in its Voronoi cell.", "charges_tried": ["+1", "0", "−1", "−2", "−3"], "site": "4 of 6", "place_angstrom": [4.92, 7.46, 2.52], "the_host_cells_atoms_by_number_of_bonds_in_r2scan": {"Al": {"3": 1, "4": 46, "5": 7}, "N": {"3": 2, "4": 48, "5": 4}}, "structure_before_relaxing_made_from_the_r2scan_host": {"lattice_angstrom": [[10.64, 0.032, 0.076], [0.032, 10.43, -0.013], [0.077, -0.012, 10.576]], "positions_angstrom": {"Al1": [0.08, 3.07, 1.51], "Al2": [3.07, 3.38, 2.06], "Al3": [7.61, 7.32, 9.14], "Al4": [1.9, 0.42, 2.37], "Al5": [6.91, 9.7, 7.5], "Al6": [1.07, 4.01, 9.24], "Al7": [3.05, 5.89, 10.3], "Al8": [10.5, 1.34, 9.67], "Al9": [6.31, 9.8, 10.33], "Al10": [8.02, 2.43, 0.24], "Al11": [1.27, 5.25, 1.97], "Al12": [1.9, 6.52, 4.48], "Al13": [4.07, 3.33, 9.37], "Al14": [9.0, 4.56, 8.73], "Al15": [5.57, 10.04, 2.49], "Al16": [0.2, 6.33, 6.88], "Al17": [3.34, 9.03, 0.44], "Al18": [6.84, 1.03, 5.59], "Al19": [6.19, 1.98, 8.67], "Al20": [9.83, 1.32, 5.18], "Al21": [0.32, 9.42, 4.92], "Al22": [7.14, 7.57, 1.67], "Al23": [8.48, 9.58, 3.5], "Al24": [8.55, 4.41, 5.58], "Al25": [6.03, 8.56, 4.52], "Al26": [3.07, 5.5, 7.19], "Al27": [9.64, 6.77, 3.81], "Al28": [3.93, 2.73, 6.53], "Al29": [3.9, 0.07, 8.43], "Al30": [5.58, 2.26, 0.91], "Al31": [10.1, 0.77, 2.19], "Al32": [7.27, 4.97, 2.44], "Al33": [9.98, 9.31, 7.76], "Al34": [0.58, 8.18, 1.86], "Al35": [7.62, 2.28, 3.06], "Al36": [5.61, 3.94, 4.78], "Al37": [4.65, 7.67, 8.6], "Al38": [6.13, 4.9, 7.8], "Al39": [1.31, 8.48, 9.44], "Al40": [6.55, 5.11, 10.47], "Al41": [1.56, 1.09, 7.09], "Al42": [4.76, 6.52, 5.56], "Al43": [9.36, 9.02, 0.22], "Al44": [3.12, 8.49, 3.56], "Al45": [0.72, 3.85, 6.39], "Al46": [4.42, 5.67, 2.53], "Al47": [8.21, 7.48, 5.93], "Al48": [4.45, 10.44, 5.56], "Al49": [2.36, 1.4, 10.29], "Al50": [4.65, 2.03, 3.53], "Al51": [9.65, 6.08, 0.57], "Al52": [1.67, 2.32, 4.13], "Al53": [2.36, 8.47, 6.65], "Al54": [8.63, 2.49, 7.47], "N55": [3.01, 5.25, 1.38], "N56": [9.71, 9.47, 2.03], "N57": [10.6, 0.18, 6.51], "N58": [4.95, 9.48, 0.95], "N59": [7.79, 4.22, 7.28], "N60": [4.72, 4.62, 6.38], "N61": [1.64, 5.47, 5.97], "N62": [10.68, 4.83, 8.02], "N63": [0.83, 1.36, 0.94], "N64": [3.75, 7.24, 6.98], "N65": [3.74, 6.7, 3.94], "N66": [1.8, 8.37, 4.89], "N67": [5.96, 6.11, 1.59], "N68": [8.29, 8.37, 7.62], "N69": [3.0, 1.65, 3.05], "N70": [4.53, 3.91, 3.27], "N71": [0.29, 4.58, 0.42], "N72": [9.78, 2.97, 5.95], "N73": [6.18, 9.81, 5.86], "N74": [5.14, 1.95, 5.31], "N75": [9.07, 2.22, 1.83], "N76": [2.22, 9.07, 2.0], "N77": [7.67, 8.48, 10.61], "N78": [9.43, 6.05, 5.59], "N79": [1.22, 3.64, 2.88], "N80": [6.49, 6.97, 5.33], "N81": [6.93, 3.66, 1.12], "N82": [2.08, 2.57, 5.98], "N83": [2.85, 4.7, 8.9], "N84": [5.98, 6.44, 8.87], "N85": [4.34, 1.9, 8.16], "N86": [7.38, 3.95, 4.11], "N87": [0.79, 7.99, 7.64], "N88": [1.35, 2.11, 8.81], "N89": [9.18, 2.68, 9.31], "N90": [6.01, 1.41, 2.54], "N91": [8.37, 5.76, 9.91], "N92": [7.35, 1.2, 7.38], "N93": [10.2, 10.01, 9.45], "N94": [0.72, 6.65, 3.0], "N95": [8.64, 6.3, 2.25], "N96": [5.84, 3.79, 9.25], "N97": [2.64, 10.11, 9.72], "N98": [5.47, 9.42, 8.65], "N99": [0.48, 0.73, 3.77], "N100": [3.13, 7.59, 9.82], "N101": [10.71, 7.64, 0.24], "N102": [6.7, 1.21, 10.29], "N103": [3.04, 10.24, 6.79], "N104": [3.68, 2.52, 0.43], "N105": [9.35, 8.5, 4.69], "N106": [8.22, 0.94, 4.32], "N107": [6.93, 8.87, 2.96], "N108": [4.47, 9.58, 3.95], "N109": [4.92, 7.46, 2.52]}}, "gap_in_hse06_ev": 3.6, "gap_in_r2scan_ev": 2.86, "levels": [{"charges": "+1/0", "above_valence_edge_in_hse06_ev": 0.6, "below_conduction_edge_in_hse06_ev": 3.0, "above_valence_edge_in_r2scan_ev": 0.08}, {"charges": "0/−1", "above_valence_edge_in_hse06_ev": 0.96, "below_conduction_edge_in_hse06_ev": 2.64, "above_valence_edge_in_r2scan_ev": 0.36}, {"charges": "−1/−2", "above_valence_edge_in_hse06_ev": 1.78, "below_conduction_edge_in_hse06_ev": 1.83, "above_valence_edge_in_r2scan_ev": 0.99}, {"charges": "−2/−3", "above_valence_edge_in_hse06_ev": 1.73, "below_conduction_edge_in_hse06_ev": 1.87, "above_valence_edge_in_r2scan_ev": 1.25}, {"charges": "−1/−3", "above_valence_edge_in_hse06_ev": 1.76, "below_conduction_edge_in_hse06_ev": 1.85, "above_valence_edge_in_r2scan_ev": 1.12}], "vertical_levels": [{"from_charge": "+1", "to_charge": "0", "above_valence_edge_in_hse06_ev": 2.07, "below_conduction_edge_in_hse06_ev": 1.53}, {"from_charge": "0", "to_charge": "−1", "above_valence_edge_in_hse06_ev": 2.99, "below_conduction_edge_in_hse06_ev": 0.61}, {"from_charge": "−2", "to_charge": "−3", "above_valence_edge_in_hse06_ev": 2.99, "below_conduction_edge_in_hse06_ev": 0.61}, {"from_charge": "−3", "to_charge": "−2", "above_valence_edge_in_hse06_ev": 0.77, "below_conduction_edge_in_hse06_ev": 2.83}], "u_by_charge_in_hse06_ev": {"0": 0.36, "−1": 0.82, "−2": -0.05}, "states_in_hse06": [{"charge": "+1", "unpaired_electrons": 0, "carriers": "on or beside the defect", "lowest_of_the_charges_tried_at_fermi_levels": "below 0.60 eV", "formation_energy_in_hse06_ev": 1.52, "formation_energy_in_r2scan_ev": 1.9, "correction_included_in_hse06_ev": 0.29, "bonds_of_the_added_N": "N at 1.26, Al at 1.95, Al at 2.03 Å", "N_atoms_that_moved_over_1.2_angstrom_and_may_have_moved_the_defect": 2, "new_bonds_between_anions": ["N67–N109 at 1.26 Å"], "other_minima": [{"uncorrected_energy_over_this_in_hse06_ev": 0.02, "unpaired_electrons": 2}], "unpaired_electrons_tried_in_either_method": [0, 2], "starts": {"HSE06": 3, "r²SCAN": 26}, "largest_force_ev_per_angstrom": 0.016, "relaxed_positions_of_atoms_that_moved_over_0.15_angstrom": {"Al7": [3.46, 5.84, 10.42], "Al32": [7.49, 4.79, 2.45], "Al38": [6.16, 4.88, 7.64], "Al39": [1.44, 8.31, 9.45], "Al40": [6.72, 4.99, 10.15], "Al46": [4.15, 5.67, 2.72], "N65": [3.65, 6.74, 4.05], "N67": [5.33, 5.92, 0.5], "N84": [6.07, 6.46, 8.61], "N93": [10.06, 10.1, 9.45], "N96": [5.88, 3.74, 9.08], "N109": [5.52, 6.5, 1.61]}}, {"charge": "0", "unpaired_electrons": 1, "carriers": "on or beside the defect", "lowest_of_the_charges_tried_at_fermi_levels": "above 0.60 eV and below 0.96 eV", "formation_energy_in_hse06_ev": 2.12, "formation_energy_in_r2scan_ev": 1.98, "bonds_of_the_added_N": "N at 1.40, Al at 1.83, Al at 1.99 Å", "N_atoms_that_moved_over_1.2_angstrom_and_may_have_moved_the_defect": 1, "new_bonds_between_anions": ["N67–N109 at 1.40 Å"], "atoms_with_most_spin": [{"atom": "N109", "spin": 0.65}, {"atom": "N67", "spin": 0.16, "from_the_added_atom_angstrom": 1.4, "bonds": "N at 1.40, Al at 1.88, Al at 1.98, Al at 2.04 Å"}], "unpaired_electrons_tried_in_either_method": [1, 3], "starts": {"HSE06": 2, "r²SCAN": 34}, "largest_force_ev_per_angstrom": 0.03, "relaxed_positions_of_atoms_that_moved_over_0.15_angstrom": {"Al6": [1.17, 4.1, 9.31], "Al7": [3.57, 5.89, 10.47], "Al38": [6.17, 4.88, 7.65], "Al39": [1.44, 8.29, 9.46], "Al40": [6.7, 4.94, 10.2], "Al46": [4.23, 5.64, 2.75], "N67": [5.76, 6.24, 1.85], "N83": [2.97, 4.75, 8.99], "N84": [6.07, 6.47, 8.57], "N93": [10.04, 10.11, 9.45], "N96": [5.9, 3.72, 9.08], "N109": [5.37, 5.94, 0.53]}}, {"charge": "−1", "unpaired_electrons": 0, "carriers": "on or beside the defect", "lowest_of_the_charges_tried_at_fermi_levels": "above 0.96 eV and below 1.76 eV", "formation_energy_in_hse06_ev": 3.08, "formation_energy_in_r2scan_ev": 2.33, "correction_included_in_hse06_ev": -0.09, "bonds_of_the_added_N": "Al at 1.85, Al at 1.87, Al at 1.92, Al at 1.94 Å", "N_atoms_that_moved_over_1.2_angstrom_and_may_have_moved_the_defect": 2, "new_bonds_between_anions": ["N67–N84 at 1.62 Å"], "other_minima": [{"uncorrected_energy_over_this_in_hse06_ev": 0.27, "unpaired_electrons": 0}], "unpaired_electrons_tried_in_either_method": [0, 2], "starts": {"HSE06": 3, "r²SCAN": 35}, "largest_force_ev_per_angstrom": 0.02, "relaxed_positions_of_atoms_that_moved_over_0.15_angstrom": {"Al1": [-0.03, 3.19, 1.47], "Al4": [2.34, 0.29, 3.02], "Al7": [3.41, 5.92, 10.21], "Al11": [1.29, 5.34, 1.85], "Al12": [2.06, 6.49, 4.51], "Al15": [5.42, 10.11, 2.68], "Al17": [3.24, 9.1, 0.54], "Al18": [6.71, 0.76, 5.61], "Al22": [6.44, 7.96, 1.37], "Al25": [5.87, 7.39, 3.81], "Al26": [3.3, 5.5, 7.08], "Al27": [9.81, 6.63, 3.79], "Al31": [10.26, 0.81, 2.15], "Al35": [7.61, 2.23, 3.21], "Al36": [5.72, 4.67, 4.81], "Al37": [4.46, 7.83, 8.89], "Al38": [6.19, 4.75, 7.62], "Al39": [1.19, 8.41, 9.51], "Al40": [6.61, 5.01, 10.34], "Al42": [5.48, 7.57, 6.51], "Al47": [8.31, 7.41, 5.84], "Al48": [4.3, 10.33, 5.57], "Al50": [4.69, 2.23, 3.7], "Al52": [1.63, 2.49, 4.09], "N58": [5.01, 9.24, 1.07], "N60": [4.76, 4.44, 6.43], "N63": [0.65, 1.58, 0.76], "N64": [3.77, 7.35, 7.16], "N65": [3.91, 6.89, 3.85], "N67": [5.35, 6.46, -0.83], "N69": [3.02, 1.91, 3.05], "N70": [4.55, 4.06, 3.43], "N73": [5.92, 9.41, 6.01], "N74": [5.07, 1.61, 5.38], "N80": [6.54, 6.59, 5.34], "N84": [6.12, 6.57, 8.29], "N94": [0.91, 6.74, 2.99], "N95": [8.98, 5.91, 2.31], "N97": [2.72, 10.24, 9.84], "N100": [2.92, 7.66, 9.97], "N106": [8.16, 0.81, 4.41], "N107": [6.74, 8.85, 3.05], "N108": [3.95, 9.94, 3.83], "N109": [6.06, 6.32, 2.19]}}, {"charge": "−2", "unpaired_electrons": 1, "carriers": "on or beside the defect", "formation_energy_in_hse06_ev": 4.86, "formation_energy_in_r2scan_ev": 3.33, "correction_included_in_hse06_ev": 0.15, "bonds_of_the_added_N": "Al at 1.85, Al at 1.88, Al at 1.89, Al at 1.90 Å", "N_atoms_that_moved_over_1.2_angstrom_and_may_have_moved_the_defect": 2, "atoms_with_most_spin": [{"atom": "N67", "spin": 0.57, "from_the_added_atom_angstrom": 2.6, "bonds": "Al at 1.90, Al at 1.98, Al at 2.03, Al at 2.25 Å"}, {"atom": "N84", "spin": 0.3, "from_the_added_atom_angstrom": 4.8, "bonds": "Al at 1.87, Al at 1.91, Al at 1.94, Al at 2.02 Å"}], "unpaired_electrons_tried_in_either_method": [1], "starts": {"HSE06": 1, "r²SCAN": 33}, "largest_force_ev_per_angstrom": 0.043, "relaxed_positions_of_atoms_that_moved_over_0.15_angstrom": {"Al1": [-0.04, 3.17, 1.48], "Al4": [2.35, 0.27, 3.01], "Al6": [1.2, 4.1, 9.24], "Al7": [3.44, 5.94, 10.34], "Al12": [2.07, 6.49, 4.53], "Al15": [5.43, 10.08, 2.65], "Al18": [6.71, 0.75, 5.61], "Al22": [6.29, 7.82, 1.23], "Al23": [8.37, 9.47, 3.44], "Al25": [5.9, 7.38, 3.77], "Al26": [3.32, 5.51, 7.1], "Al27": [9.81, 6.62, 3.79], "Al31": [10.27, 0.78, 2.15], "Al32": [7.43, 4.96, 2.49], "Al35": [7.6, 2.2, 3.21], "Al36": [5.74, 4.67, 4.82], "Al37": [4.63, 7.68, 8.89], "Al38": [6.2, 4.83, 7.63], "Al39": [1.22, 8.36, 9.49], "Al42": [5.5, 7.54, 6.46], "Al47": [8.31, 7.41, 5.84], "Al48": [4.31, 10.31, 5.56], "Al50": [4.68, 2.21, 3.7], "Al52": [1.62, 2.46, 4.1], "N58": [4.99, 9.26, 1.05], "N60": [4.77, 4.44, 6.45], "N63": [0.66, 1.57, 0.76], "N64": [3.79, 7.34, 7.14], "N65": [3.91, 6.89, 3.86], "N67": [5.28, 6.46, -0.24], "N69": [3.01, 1.9, 3.05], "N70": [4.54, 4.04, 3.46], "N73": [5.93, 9.4, 5.99], "N74": [5.07, 1.6, 5.39], "N77": [7.58, 8.53, 10.49], "N80": [6.58, 6.58, 5.27], "N84": [6.18, 6.7, 8.07], "N94": [0.9, 6.74, 3.01], "N95": [9.0, 5.87, 2.31], "N97": [2.71, 10.25, 9.82], "N100": [2.95, 7.64, 9.93], "N105": [9.36, 8.4, 4.58], "N106": [8.16, 0.79, 4.4], "N107": [6.73, 8.82, 2.97], "N108": [3.95, 9.93, 3.81], "N109": [6.07, 6.26, 2.27]}}, {"charge": "−3", "unpaired_electrons": 0, "lowest_of_the_charges_tried_at_fermi_levels": "above 1.76 eV", "formation_energy_in_hse06_ev": 6.59, "formation_energy_in_r2scan_ev": 4.58, "correction_included_in_hse06_ev": 0.74, "bonds_of_the_added_N": "Al at 1.84, Al at 1.85, Al at 1.87, Al at 1.90 Å", "N_atoms_that_moved_over_1.2_angstrom_and_may_have_moved_the_defect": 2, "unpaired_electrons_tried_in_either_method": [0], "starts": {"HSE06": 2, "r²SCAN": 17}, "largest_force_ev_per_angstrom": 0.015, "relaxed_positions_of_atoms_that_moved_over_0.15_angstrom": {"Al1": [-0.06, 3.16, 1.48], "Al3": [7.66, 7.32, 8.97], "Al4": [2.35, 0.27, 2.99], "Al6": [1.2, 4.11, 9.24], "Al7": [3.45, 5.98, 10.39], "Al12": [2.09, 6.49, 4.52], "Al15": [5.43, 10.08, 2.64], "Al18": [6.71, 0.74, 5.6], "Al22": [6.14, 7.7, 1.1], "Al23": [8.37, 9.47, 3.44], "Al25": [5.95, 7.39, 3.73], "Al26": [3.32, 5.51, 7.1], "Al27": [9.81, 6.62, 3.8], "Al31": [10.27, 0.77, 2.14], "Al32": [7.44, 4.94, 2.49], "Al35": [7.6, 2.19, 3.21], "Al36": [5.74, 4.7, 4.79], "Al37": [4.73, 7.58, 8.89], "Al38": [6.22, 4.88, 7.61], "Al39": [1.19, 8.27, 9.48], "Al42": [5.52, 7.52, 6.42], "Al48": [4.32, 10.3, 5.55], "Al50": [4.68, 2.21, 3.7], "N58": [4.97, 9.26, 1.05], "N60": [4.78, 4.45, 6.43], "N63": [0.66, 1.57, 0.76], "N64": [3.81, 7.32, 7.13], "N65": [3.91, 6.89, 3.83], "N67": [5.2, 6.49, -0.16], "N69": [3.0, 1.91, 3.04], "N70": [4.53, 4.04, 3.45], "N73": [5.94, 9.41, 5.98], "N74": [5.07, 1.6, 5.38], "N77": [7.55, 8.5, 10.48], "N79": [1.09, 3.72, 2.86], "N80": [6.59, 6.57, 5.22], "N83": [2.96, 4.8, 8.91], "N84": [6.25, 6.73, 7.95], "N94": [0.89, 6.74, 3.02], "N95": [9.03, 5.83, 2.32], "N96": [5.91, 3.84, 9.12], "N97": [2.75, 10.3, 9.84], "N100": [2.91, 7.65, 9.91], "N101": [10.55, 7.62, 0.27], "N105": [9.36, 8.4, 4.58], "N106": [8.17, 0.79, 4.4], "N107": [6.73, 8.85, 2.99], "N108": [3.94, 9.94, 3.81], "N109": [6.11, 6.24, 2.31]}}]}